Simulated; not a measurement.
{"formula": "BiSn3Te6", "space_group": "P2_1/m", "property": "Mössbauer parameters", "of": {"nucleus": "119Sn"}, "method": {"name": "r²SCAN+rVV10", "program": "dft", "known_error": "In our tests its isomer shifts missed 27 measured ones by 0.12 mm/s on average, and its splittings were typically a quarter off, and too large for tin(II)."}, "notes": ["The parameters are for atoms at rest. Velocities are for the γ ray of 23.87 keV. The splitting has the sign of eQVzz, for the excited level's tabulated quadrupole moment Q of −132 mb (Stone, IAEA, INDC(NDS)-0833, 2021). A site's number counts its element's sites in the structure's order.", "The isomer shift is against CaSnO₃ or SnO₂, from the density at the nucleus by a straight line that is fitted to the measured shifts of 27 sites. How well it ranks similar crystals hasn't been tested.", "Spin–orbit coupling is left out, which can move the gradients at and beside Bi, Sn and Te. In our tests it moved some heavy elements' by next to nothing, and Bi's in Bi₂Se₃ by over half."], "structure": {"cell": {"a": 10.53, "b": 4.24, "c": 15.308, "beta": 92.93}, "sites": [["Bi", "2e", 0.1514, 0.25, 0.425], ["Sn", "2e", 0.3773, 0.25, 0.9176], ["Sn", "2e", 0.6237, 0.25, 0.7389], ["Sn", "2e", 0.8901, 0.25, 0.2264], ["Te", "2e", 0.0796, 0.25, 0.6228], ["Te", "2e", 0.0993, 0.25, 0.9084], ["Te", "2e", 0.1834, 0.25, 0.2258], ["Te", "2e", 0.6027, 0.25, 0.2307], ["Te", "2e", 0.6438, 0.25, 0.547], ["Te", "2e", 0.6571, 0.25, 0.95]], "relaxed_in": "r²SCAN+rVV10", "starting_structure": "a calculated one from the Alexandria database"}, "values": {"sites": {"Sn1": {"isomer_shift_mm_per_s": 2.34, "quadrupole_splitting_mm_per_s": 0.47, "Vzz_1e21_V_per_m2": -5.68, "asymmetry": 0.02, "Vzz_axis": "towards a neighbouring Te"}, "Sn2": {"isomer_shift_mm_per_s": 2.95, "quadrupole_splitting_mm_per_s": 0.34, "Vzz_1e21_V_per_m2": -4.06, "asymmetry": 0.34, "Vzz_axis": "at 28° to its shortest bond (to Te)"}, "Sn3": {"isomer_shift_mm_per_s": 2.75, "quadrupole_splitting_mm_per_s": -0.35, "Vzz_1e21_V_per_m2": 4.03, "asymmetry": 0.5, "Vzz_axis": "towards a neighbouring Te"}}, "mean_isomer_shift_mm_per_s": 2.68}, "ground_state": {"method": "r²SCAN+rVV10", "program": "dft", "energy_above_hull_meV_per_atom": 44, "magnetic_order": "none"}, "notes_on_the_results": {"notes": ["By Löwdin's projections, Sn1's valence shell holds 1.57 s and 2.19 p electrons, of which the p orbital along the axis of Vzz holds 0.75 electrons, and the two across it 0.72 each on average; Sn2's valence shell holds 1.73 s and 2.09 p electrons, of which the p orbital along the axis of Vzz holds 0.73 electrons, and the two across it 0.68 each on average; Sn3's valence shell holds 1.67 s and 2.13 p electrons, of which the p orbital along the axis of Vzz holds 0.69 electrons, and the two across it 0.72 each on average. These counts move charge from anions to cations, so they compare only between sites with like neighbours, and to about 0.03 electron. In our tests an imbalance of under 0.2 electron followed the gradient poorly. In a few test crystals an s electron was worth about +3.6 mm/s of shift, and a p electron −0.4."]}, "run_times": {"this_property": ["r²SCAN+rVV10 single point with electric field gradients, 2 runs (20 atoms): 55 s (140 k-points) and 1.8 min (300 k-points) on 16 vCPUs (Intel Xeon).", "r²SCAN+rVV10 single point (20 atoms, 140 k-points): 73 s on 16 vCPUs (Intel Xeon).", "Together these used 63 vCPU-minutes."]}}